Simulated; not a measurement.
{"material": "amorphous SiO₂/largely crystalline HfO₂ with an oxide layer of 75% Na and 25% Sn", "family": "dipole layers between amorphous silica and largely crystalline hafnia", "design": {"dopant": "Sn", "codopant": "Na", "share": 75}, "added_cations_1e14_per_cm2": {"Na": 5.44, "Sn": 1.81}, "method": "Learned potentials made this structure. NEP89 quenched the two films, and PET-MAD relaxed them, and then, with every mass set to 25 u, melted the middle of the stack at 5000 K, held it at 3200 K for 4.5 ps, cooled it to 1400 K in 9 ps and then to 100 K, and relaxed it. r²SCAN at 500 eV (PAW, Γ point, dipole correction) then relaxed it for up to 12 steps, towards 0.12 eV/Å. Atoms tagged 0 stayed where the potentials put them, and those tagged 2 moved as one body. The undoped stacks' and crystalline oxides' values were calculated beforehand in the DFT code, with the same PAW files. A threshold shift is the vacuum step of a blank, which is the same stack with a layer of HfO₂, less this stack's.", "check_against_measurements": "This method missed its check: for six elements, differences between mean shifts were 0.32 V off, where 0.25 was allowed and predicting no change gives 0.44. That supports a large change's direction, and not its size. The other quantities are unchecked. No measured shift was compared for Na. No measured shift was compared for Sn.", "limits": "There is no silicon channel, gate metal or fixed charge, and the layer was put at the interface by hand. The potentials have no explicit long-range electrostatics. PET-MAD's energies favour large dipoles more than r²SCAN's do, so it probably exaggerates differences between layers. The slab's free faces can set its gap. The melt's height is fixed by an assumed volume for each oxide, which the added thickness mostly repeats.", "note": "This is one small glass. Its step scatters from glass to glass by 0.6 to 1.2 V, depending on the layer, so only the mean of many is a prediction. A state's shares are as the DFT code divides it among the atoms, and another division would give other shares.", "zero_of_the_shifts": "The blank only adds HfO₂ to HfO₂, which should shift nothing, yet its vacuum step lies 0.26 ± 0.05 V from that of the stack with no layer, for an unknown cause. So the zero of these shifts is unsure by about that much, and those from the blank were mostly more negative than the measured ones.", "threshold_shift_of_all_cells_V": {"mean": -1.238, "standard_error": 0.077, "cells": 121, "mean_from_the_stack_with_no_layer": -0.966}, "r2SCAN": {"vacuum_step_hafnia_less_silica_eV": -0.723, "slab_gap_eV": 3.769, "highest_filled_state_shares": {"O": 0.94, "Si": 0.0, "Hf": 0.05, "Na": 0.0, "Sn": 0.0}, "lowest_empty_state_shares": {"O": 0.56, "Si": 0.06, "Hf": 0.15, "Na": 0.1, "Sn": 0.14}, "threshold_shift_V": -0.866, "largest_force_left_eV_per_angstrom": 0.104, "dopants": {"Na": {"effective_coordination_number": 3.53, "oxygen_bond_angstrom": 2.379, "share_of_its_oxygens_on_Si": 0.67, "share_of_its_oxygens_on_Hf": 0.5}, "Sn": {"effective_coordination_number": 5.38, "oxygen_bond_angstrom": 2.048, "share_of_its_oxygens_on_Si": 0.78, "share_of_its_oxygens_on_Hf": 0.11}}, "Si_O_Si_bridges": 40, "oxygens_on_one_Si": 16, "O_O_bonds": 0}, "structure_from_the_learned_potentials": {"cell_angstrom": [10.5, 10.5, 28.0], "elements": "O Si O O Si O O O O O O O Si Si O O Si Si O O Si O O O O O O Si Si O Si Si O Si Si Si O Si O O O Si Si O O O O O Si Si O O Si Si O O O O O O Si O O O O Si O O O O Si O O O O Hf O O Hf O O O O O O O Hf O O O O O O Hf O O O O Hf O O O Hf Hf O O Hf Hf O O O O O O O O Hf O Hf O Hf Hf O Hf O Hf O Hf O Hf Hf O Hf O O Hf O Hf Hf O O Hf O Hf O O Na O O Na O O Sn Na Na Na Sn O Na", "tags": "111010100010011100000100100111111011000101011111000100100001010010110010122222112211112221212122112212111122211111121222122221212111212122211211111111111111111", "positions_angstrom": [[3.509, 5.315, 10.199], [1.94, 9.478, 16.168], [10.202, 2.115, 10.803], [10.174, 3.996, 5.015], [4.486, 1.601, 10.82], [6.128, 1.006, 5.492], [5.712, 0.968, 9.979], [4.032, 7.667, 8.116], [0.287, 7.834, 7.33], [8.171, 8.088, 7.68], [3.302, 6.375, 16.862], [9.475, 1.37, 5.406], [5.433, 10.312, 6.387], [3.302, 3.96, 9.311], [9.973, 8.503, 9.661], [0.778, 9.378, 11.804], [9.619, 8.668, 8.08], [2.504, 10.096, 6.648], [2.319, 4.42, 5.393], [2.261, 8.677, 5.846], [0.765, 8.012, 5.786], [6.777, 7.276, 9.672], [1.303, 0.606, 6.275], [10.314, 9.224, 5.175], [0.407, 6.744, 11.578], [5.412, 8.695, 6.069], [7.575, 3.194, 5.316], [1.268, 5.675, 12.443], [6.061, 9.332, 15.23], [4.387, 2.979, 9.937], [5.802, 8.09, 10.732], [8.531, 1.881, 10.903], [10.112, 4.4, 9.656], [4.936, 7.294, 6.812], [4.159, 5.62, 11.676], [0.576, 3.455, 10.506], [6.409, 2.52, 7.619], [6.594, 1.3, 8.68], [6.242, 6.45, 7.259], [1.862, 3.199, 9.552], [8.523, 5.543, 8.238], [0.652, 8.178, 10.793], [10.264, 0.127, 6.059], [8.072, 1.503, 9.361], [1.064, 4.183, 11.849], [1.936, 8.44, 14.929], [5.189, 6.869, 11.652], [4.495, 8.91, 10.167], [9.132, 2.937, 5.723], [0.816, 5.0, 5.647], [6.099, 10.469, 7.87], [2.054, 7.962, 9.956], [6.217, 2.586, 5.994], [9.75, 4.507, 8.112], [0.511, 5.991, 16.63], [9.269, 3.171, 7.327], [0.504, 5.069, 7.245], [4.152, 6.164, 5.935], [0.719, 6.55, 5.082], [7.442, 9.419, 14.36], [3.755, 4.588, 6.166], [2.85, 6.118, 12.548], [2.544, 9.824, 8.24], [3.454, 4.271, 7.73], [0.897, 5.548, 14.006], [7.463, 6.754, 8.252], [5.277, 1.769, 12.273], [3.152, 0.816, 11.039], [3.888, 0.28, 6.246], [4.923, 3.544, 5.667], [3.268, 8.624, 9.144], [9.679, 10.195, 7.522], [0.88, 8.975, 17.341], [2.755, 2.447, 20.965], [0.029, 2.439, 21.16], [4.159, 7.689, 21.456], [2.787, 0.69, 22.916], [8.039, 0.691, 22.917], [10.435, 0.359, 17.551], [5.042, 10.248, 14.319], [0.023, 5.936, 21.165], [8.033, 4.19, 22.931], [0.123, 2.342, 17.87], [5.499, 3.043, 16.599], [3.311, 9.272, 17.087], [8.35, 3.042, 16.765], [9.406, 4.186, 21.456], [2.783, 4.188, 22.926], [0.348, 0.684, 22.975], [1.437, 4.52, 18.823], [2.746, 5.933, 20.968], [6.577, 8.023, 18.762], [7.996, 5.933, 20.97], [10.323, 5.946, 18.519], [8.006, 2.449, 20.97], [0.03, 9.434, 21.157], [7.053, 1.858, 14.126], [3.947, 7.69, 19.226], [1.497, 2.438, 22.548], [8.036, 7.687, 22.921], [1.403, 0.38, 19.008], [5.594, 7.693, 22.985], [7.342, 6.107, 18.945], [6.915, 4.37, 16.411], [8.744, 9.959, 17.102], [9.337, 4.345, 19.397], [4.159, 4.19, 21.455], [6.748, 2.442, 22.553], [5.276, 9.438, 21.164], [5.842, 5.949, 17.471], [9.155, 0.664, 19.294], [3.178, 2.45, 17.498], [1.433, 7.206, 19.067], [6.785, 3.954, 18.806], [9.146, 7.373, 19.331], [0.344, 7.687, 22.98], [5.078, 2.512, 18.491], [5.599, 0.69, 22.978], [9.411, 7.685, 21.453], [5.592, 4.19, 22.984], [5.06, 7.794, 17.326], [4.165, 0.692, 21.452], [2.784, 7.686, 22.923], [6.743, 5.939, 22.556], [5.28, 2.442, 21.163], [8.421, 2.63, 18.697], [5.272, 5.941, 21.169], [2.299, 9.039, 18.946], [2.753, 9.437, 20.967], [2.973, 5.771, 18.819], [1.872, 6.522, 15.447], [4.079, 4.159, 19.368], [1.496, 9.434, 22.548], [6.077, 9.642, 16.858], [8.005, 9.437, 20.968], [1.95, 2.411, 18.922], [0.342, 4.185, 22.982], [9.416, 0.686, 21.45], [6.746, 9.438, 22.55], [4.069, 0.921, 19.392], [5.471, 7.8, 15.326], [1.492, 5.934, 22.552], [4.908, 4.43, 12.426], [7.5, 9.897, 18.577], [6.526, 9.05, 11.781], [8.461, 5.738, 17.382], [10.297, 3.762, 15.904], [6.981, 4.761, 14.429], [1.34, 0.433, 15.868], [4.187, 1.582, 15.5], [6.751, 1.261, 18.618], [8.334, 0.642, 11.912], [6.623, 0.252, 12.959], [9.68, 9.89, 13.306], [1.219, 0.51, 10.097], [6.713, 6.958, 13.572], [6.519, 3.385, 13.013], [7.797, 3.231, 11.454], [2.956, 9.722, 12.629]]}, "structure_after_r2SCAN": {"cell_angstrom": [10.5, 10.5, 28.0], "elements": "O Si O O Si O O O O O O O Si Si O O Si Si O O Si O O O O O O Si Si O Si Si O Si Si Si O Si O O O Si Si O O O O O Si Si O O Si Si O O O O O O Si O O O O Si O O O O Si O O O O Hf O O Hf O O O O O O O Hf O O O O O O Hf O O O O Hf O O O Hf Hf O O Hf Hf O O O O O O O O Hf O Hf O Hf Hf O Hf O Hf O Hf O Hf Hf O Hf O O Hf O Hf Hf O O Hf O Hf O O Na O O Na O O Sn Na Na Na Sn O Na", "tags": "111010100010011100000100100111111011000101011111000100100001010010110010122222112211112221212122112212111122211111121222122221212111212122211211111111111111111", "positions_angstrom": [[3.411, 5.287, 10.212], [1.786, 9.496, 15.958], [10.217, 2.05, 10.741], [10.174, 3.996, 5.015], [4.473, 1.612, 10.804], [6.128, 1.006, 5.492], [5.724, 0.984, 9.986], [4.032, 7.667, 8.116], [0.287, 7.834, 7.33], [8.171, 8.088, 7.68], [3.196, 6.423, 16.684], [9.475, 1.37, 5.406], [5.433, 10.312, 6.387], [3.272, 3.944, 9.295], [9.977, 8.492, 9.655], [0.772, 9.315, 11.811], [9.619, 8.668, 8.08], [2.504, 10.096, 6.648], [2.319, 4.42, 5.393], [2.261, 8.677, 5.846], [0.765, 8.012, 5.786], [6.764, 7.258, 9.67], [1.303, 0.606, 6.275], [10.314, 9.224, 5.175], [0.412, 6.664, 11.479], [5.412, 8.695, 6.069], [7.575, 3.194, 5.316], [1.219, 5.589, 12.382], [5.967, 9.383, 15.105], [4.376, 2.976, 9.904], [5.776, 8.088, 10.706], [8.55, 1.84, 10.839], [10.109, 4.367, 9.651], [4.936, 7.294, 6.812], [4.104, 5.611, 11.667], [0.584, 3.387, 10.444], [6.409, 2.52, 7.619], [6.594, 1.3, 8.68], [6.242, 6.45, 7.259], [1.849, 3.14, 9.468], [8.523, 5.543, 8.238], [0.653, 8.137, 10.777], [10.264, 0.127, 6.059], [8.091, 1.463, 9.304], [1.104, 4.092, 11.785], [1.804, 8.433, 14.736], [5.087, 6.892, 11.605], [4.503, 8.951, 10.133], [9.132, 2.937, 5.723], [0.816, 5.0, 5.647], [6.099, 10.469, 7.87], [2.066, 7.959, 9.95], [6.217, 2.586, 5.994], [9.75, 4.507, 8.112], [0.405, 6.114, 16.424], [9.269, 3.171, 7.327], [0.504, 5.069, 7.245], [4.152, 6.164, 5.935], [0.719, 6.55, 5.082], [7.381, 9.452, 14.297], [3.755, 4.588, 6.166], [2.798, 6.045, 12.596], [2.544, 9.824, 8.24], [3.454, 4.271, 7.73], [0.745, 5.455, 13.911], [7.463, 6.754, 8.252], [5.261, 1.806, 12.246], [3.146, 0.816, 11.024], [3.888, 0.28, 6.246], [4.923, 3.544, 5.667], [3.27, 8.63, 9.138], [9.679, 10.195, 7.522], [0.731, 9.038, 17.144], [2.604, 2.528, 20.76], [-0.122, 2.519, 20.954], [4.008, 7.769, 21.25], [2.636, 0.771, 22.711], [7.888, 0.771, 22.711], [10.296, 0.428, 17.336], [4.987, 10.31, 14.17], [-0.128, 6.016, 20.959], [7.882, 4.27, 22.725], [-0.002, 2.412, 17.637], [5.367, 3.093, 16.366], [3.161, 9.331, 16.875], [8.208, 3.099, 16.578], [9.255, 4.266, 21.25], [2.632, 4.268, 22.72], [0.198, 0.764, 22.769], [1.291, 4.598, 18.608], [2.596, 6.014, 20.762], [6.448, 8.08, 18.594], [7.846, 6.014, 20.764], [10.195, 6.03, 18.299], [7.855, 2.53, 20.764], [-0.121, 9.514, 20.951], [7.152, 1.878, 13.989], [3.802, 7.773, 19.031], [1.346, 2.519, 22.342], [7.885, 7.767, 22.715], [1.257, 0.455, 18.789], [5.444, 7.774, 22.78], [7.225, 6.168, 18.744], [6.785, 4.433, 16.245], [8.619, 9.977, 16.938], [9.175, 4.436, 19.186], [4.008, 4.27, 21.249], [6.597, 2.522, 22.347], [5.125, 9.519, 20.958], [5.714, 6.01, 17.294], [9.027, 0.74, 19.087], [3.026, 2.526, 17.257], [1.296, 7.282, 18.864], [6.642, 4.011, 18.581], [9.007, 7.44, 19.128], [0.194, 7.767, 22.774], [4.946, 2.578, 18.267], [5.448, 0.77, 22.772], [9.26, 7.765, 21.247], [5.441, 4.27, 22.778], [4.935, 7.85, 17.175], [4.014, 0.772, 21.246], [2.633, 7.767, 22.717], [6.592, 6.019, 22.35], [5.129, 2.523, 20.957], [8.29, 2.695, 18.497], [5.122, 6.022, 20.963], [2.154, 9.118, 18.743], [2.603, 9.518, 20.761], [2.829, 5.84, 18.63], [1.806, 6.523, 15.253], [3.928, 4.219, 19.157], [1.345, 9.514, 22.342], [5.938, 9.71, 16.722], [7.855, 9.517, 20.762], [1.821, 2.482, 18.699], [0.191, 4.266, 22.776], [9.265, 0.766, 21.244], [6.595, 9.519, 22.344], [3.9, 1.022, 19.176], [5.369, 7.858, 15.172], [1.341, 6.014, 22.346], [4.9, 4.431, 12.368], [7.365, 9.96, 18.397], [6.52, 9.031, 11.75], [8.334, 5.809, 17.166], [10.112, 3.877, 15.649], [6.977, 4.808, 14.263], [1.179, 0.439, 15.598], [3.976, 1.632, 15.312], [6.618, 1.335, 18.419], [8.348, 0.588, 11.826], [6.626, 0.271, 12.876], [9.702, 9.934, 13.32], [1.216, 0.433, 10.1], [6.692, 7.014, 13.505], [6.535, 3.394, 12.913], [7.822, 3.199, 11.363], [2.947, 9.711, 12.625]]}, "run_times": ["melt and quench of 2 cells with the learned potential PET-MAD, 64 runs (159 atoms): 3,221 to 5,228 s each on 4 vCPUs (AMD EPYC, Intel Xeon).", "r²SCAN relaxation, 124 runs (159 atoms): 97 to 925 s each on 16 vCPUs (AMD EPYC, Intel Xeon).", "HSE06 single point, 4 runs (159 atoms): 355 to 766 s each on 16 vCPUs (AMD EPYC, Intel Xeon)."]}